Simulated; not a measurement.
{"formula": "Ba8SrGa2", "space_group": "C2/m", "property": "magnetic moments under pressure", "method": {"name": "r²SCAN, from cells of slightly less and more volume with the shape and atoms relaxed, at 0 K", "program": "dft", "known_error": "In our tests of r²SCAN on three strongly magnetic metals, the net moment's fall with pressure was within 12% of the measured one in two of them, but three times too small in YFe₂, and in 29 crystals whose d ln m/d ln V was 1 or more, another meta-GGA found no magnetic order in half, and typically differed by a factor of two in the rest."}, "caution": "The crystal's structure or ground state is in some doubt; see the notes after the results.", "structure": {"cell": {"a": 22.386, "b": 5.549, "c": 9.892, "beta": 113.28}, "sites": [["Ba", "4i", 0.1117, 0, 0.4934], ["Ba", "4i", 0.187, 0, 0.9724], ["Ba", "4i", 0.3069, 0, 0.6972], ["Ba", "4i", 0.4442, 0, 0.2634], ["Sr", "2a", 0, 0, 0], ["Ga", "4i", 0.3031, 0, 0.3134]], "relaxed_in": "r²SCAN", "starting_structure": "a calculated one from the Alexandria database"}, "values": {"log_moment_slope_with_log_volume": 0.48, "hydrostatic_bulk_modulus_GPa": 11.3}, "ground_state": {"method": "r²SCAN", "program": "dft", "energy_above_hull_meV_per_atom": 41, "magnetic_order": "ferromagnetic", "kind_of_order_is_decided_in_this_method": false}, "notes_on_the_results": {"notes": ["With 2% less and more volume (steps of 0.02 in ln V), and the shape and atoms relaxed, in the same magnetic order, the pressure changes by +0.23 and −0.22 GPa, which is a bulk modulus of 11.3 GPa. Each 1% of volume changes a by 0.36%, b by 0.34% and c by 0.32%, and the angles too.", "The integral of the spin density's size, which is 0.43 μB per atom, changes by −1.07% when squeezed and by +0.84% when stretched, so d ln m/d ln V is 0.48. The net moment changes by −0.021 and +0.016 μB per formula unit.", "The remaining notes are on the crystal's structure and ground state.", "The magnetic order is undecided, since a rougher run with opposed spins, which are slight within the atomic spheres, ended near or below parallel spins and wasn't followed up. DFT often gives a metal weak moments that the real one lacks, so this one's may not be real."]}, "run_times": {"this_property": ["r²SCAN relaxation in a fixed cell, 9 runs (11 atoms, 160 k-points, spin-polarised): from 31 s (1 step) to 4.7 min (4 steps) on 16 vCPUs, summing to 18 min."]}}